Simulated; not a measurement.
{"formula": "Bi4Ge3O12", "space_group": "I-43d", "property": "large polarons", "method": {"name": "r²SCAN, by Fröhlich's model and Feynman's solution of it, from the band masses, the Born charges and the vibrations at Γ", "program": "dft", "known_error": "In our tests on six simple semiconductors and halides, the electrons' coupling lay within 20% of the value that follows from measurements in five (listed by Devreese, arXiv:cond-mat/0004497) and was half of it in CuCl (whose measured phonon we took from memory), and holes, edges of d or f bands and compounds of Pb, Bi or Po weren't tested."}, "notes": ["Spin–orbit coupling is left out. Where an edge is made of the levels of Bi, other than s levels, it can change that carrier's mass severalfold, and the other values change with the mass.", "Masses are in electron masses, at the polar phonons' energy from each band edge, and α is the Fröhlich coupling. The model leaves out short-range forces, which can trap a carrier whatever its α.", "Here k is in the reciprocal vectors of the cell that is given.", "The remaining notes are on the crystal's structure and ground state.", "With spin–orbit coupling a gap in r²SCAN is usually too narrow, so it needn't be nearer the real one than the gap without."], "caution": "The crystal's structure or ground state is in some doubt; see the notes after the results.", "structure": {"cell": {"a": 10.543}, "sites": [["Bi", "16c", 0.0865, 0.0865, 0.0865], ["Ge", "12a", 0.375, 0, 0.25], ["O", "48e", 0.0383, 0.1238, 0.6804]], "relaxed_in": "r²SCAN", "starting_structure": "a measured one from the Crystallography Open Database"}, "values": {"electron_frohlich_coupling": null, "electron_polaron_binding_meV": null, "electron_polaron_mass_m_e": null, "hole_frohlich_coupling": 4.44, "hole_polaron_binding_meV": 254, "hole_polaron_mass_m_e": 8.6, "mean_longitudinal_polar_phonon_meV": 54}, "ground_state": {"method": "r²SCAN", "program": "dft", "energy_above_hull_meV_per_atom": 0, "magnetic_order": "none"}, "notes_on_the_results": {"notes": ["ε∞ is 4.20 and ε₀ is 15.5, and 1/ε∞ − 1/ε₀, as a mean over directions, is 0.174. The longitudinal polar modes that screen most lie between 26 and 101 meV. One mean stands for them only roughly.", "Electrons, at a point near k = (0.73, 0.07, 0): the conductivity mass is 1.8, and α uses ⟨√m⟩² = 3.0, over 2 bands. Summed over the polar modes, α is 5.01, and with a mean phonon of 54 meV the length √(ħ/2mω) is 4.9 Å. The polaron is bound by 290 meV, and its mass is 7.5. The bands' mixing, which is left out, would make the polaron heavier. By direction and band, the masses run from about 0.48 to 5.9 or more, so one mass stands for them only roughly. So heavy a carrier, with so short a length, may really be a small polaron, which this model doesn't describe. The band is no ellipsoid, and by a rough estimate its warping could change the polaron's mass by over a fifth. None of these numbers for the electrons counts as a value, since in r²SCAN another valley, or a flat stretch of the band, lies within 0.05 eV of their edge, and the model leaves that out.", "Holes, at H: the conductivity mass is 2.8, and α uses ⟨√m⟩² = 2.4, over 2 bands. Summed over the polar modes, α is 4.44, and with a mean phonon of 54 meV the length √(ħ/2mω) is 5.5 Å. The polaron is bound by 254 meV, and its mass is 8.6. The bands' mixing, which is left out, would make the polaron heavier. So heavy a carrier, with so short a length, may really be a small polaron, which this model doesn't describe. Another valley at Γ, 0.12 eV further from the gap, is left out.", "Each band within 0.12 eV of an edge is calculated out to 0.4 Å⁻¹ from it, and interpolated smoothly between the calculated directions. The conductivity mass is from the carriers' mean squared speed in those bands, by Boltzmann's weights. Their kT is set to two fifths of the phonons' energy, so that a parabolic band's current would be carried at that energy.", "For the coupling and the range of masses, a band is taken as a parabola in each direction, which understates α and the polaron's mass where it flattens further out. Where it doesn't reach the phonons' energy, the parabola is fitted where it comes nearest to that, and is rough. In the coupling, a split-off band counts by its Boltzmann factor at 300 K, or is left out if it's over 0.04 eV away and flat in some direction. A polaron's mass is the conductivity mass times the factor that Feynman's whole solution gives for the ellipsoid that best fits its band.", "The remaining notes are on the crystal's structure and ground state.", "The ground state's band edges weren't searched for again with spin–orbit coupling, so its gap with that may be too wide.", "Without spin–orbit coupling, a wide gap in r²SCAN of an oxide of Bi is typically within about 10% of the measured edge of absorption."]}, "run_times": {"this_property": ["r²SCAN DFPT Γ-point phonons, permittivity and Born charges with their ground state (38 atoms, 3×3×3 k-mesh): 12 min on 16 vCPUs (Intel Xeon).", "r²SCAN single point with band energies, 2 runs (38 atoms, 3×3×3 k-mesh): 38 s (bands at 49 k-points) and 2.4 min (bands at 197 k-points) on 16 vCPUs (AMD EPYC).", "r²SCAN single point with band energies, 4 runs (38 atoms, 3×3×3 k-mesh): from 27 s (bands at 2 k-points) to 1.9 min (bands at 1 k-point) on 4 vCPUs, summing to 4.3 min.", "Together these used 4.3 vCPU-hours."]}}